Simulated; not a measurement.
{"formula": "Mg6PtCu5", "space_group": "Cmmm", "property": "electric field gradients and quadrupole couplings", "method": {"name": "r²SCAN", "program": "dft", "known_error": "In our tests on 74 crystals, 83 quadrupole couplings of various elements lay typically 10% from the measured ones, and within 25% four times in five, though small ones can be far off."}, "notes": ["Spin–orbit coupling is left out, which can move the gradients at and beside Pt. In our tests it moved some heavy elements' by next to nothing, and Bi's in Bi₂Se₃ by over half."], "caution": "Some of these results are doubtful; see the notes after them.", "structure": {"cell": {"a": 4.42, "b": 13.287, "c": 6.231}, "sites": [["Mg", "4k", 0, 0, 0.2502], ["Mg", "8n", 0, 0.3335, 0.2494], ["Pt", "2b", 0.5, 0, 0], ["Cu", "2c", 0.5, 0, 0.5], ["Cu", "4i", 0, 0.1659, 0], ["Cu", "4j", 0, 0.1672, 0.5]], "relaxed_in": "r²SCAN", "starting_structure": "a calculated one from the Alexandria database"}, "values": {"sites": null}, "ground_state": {"method": "r²SCAN", "program": "dft", "energy_above_hull_meV_per_atom": 75, "magnetic_order": "none"}, "notes_on_the_results": {"notes": ["The gradients are for atoms at rest. Vzz is the tensor's principal value of largest size, in 10²¹ V/m², and η its asymmetry. A site's number counts its element's sites in the structure's order. None is given as a value, since a gradient at Pt didn't settle.", "The gradient at Pt didn't settle, since its Vzz of about +1.79 changes by 0.50 on a coarser mesh of k-points.", "Vzz at other sites: Mg1 +0.59, Mg2 −0.55, Cu1 −0.97, Cu2 +0.41, Cu3 +0.18. Vzz at Cu3 is unsure, since it changes much with the k-points.", "At another element's site that isn't called unsure, a coarser mesh of k-points may change the gradient by up to a quarter, or by 0.04 × 10²¹ V/m² where it is small.", "The remaining notes are on the crystal's structure and ground state.", "The crystal's relaxation began in space group P2/m with 12 atoms in the primitive cell, and ended within 0.03 Å of the higher symmetry of space group Cmmm."]}, "run_times": {"this_property": ["r²SCAN single point with electric field gradients, 2 runs (12 atoms, 800 eV cutoff): 27 s (480 k-points) and 1.8 min (980 k-points) on 16 vCPUs."]}}